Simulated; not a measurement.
{"material": "amorphous Si₀.₈Zr₀.₂O₂ on monolayer MoS₂", "family": "amorphous insulators on monolayer channels", "design": {"channel": "MoS2", "host": "Si", "guest": "Zr", "share": 0.2, "nitrogen": 0}, "what": "one cell of amorphous Si₀.₈Zr₀.₂O₂", "formula": "Zr7O70Si28", "method": "Quenched from the melt with the learned potential PET-MAD, which also gave the vibrations, and relaxed with its cell in r²SCAN (our DFT code). The gap with vibrations is from one snapshot, so its difference from the gap at rest is noisy. A gap is at Γ. It passes over one filled level for every 20 anions, and up to as many empty ones that are spread over fewer than ten atoms. The optical permittivity is from r²SCAN in VASP.", "check_against_measurements": {"summary": "This method failed its check, against 20 barriers for holes by photoemission on MoS₂ and WS₂ of one or more layers. A change of insulator was 1.31 eV off (root mean square), where 0.5 was allowed and predicting no change gives 1.28. The values were 1.0 eV off, and the worst, one each of TiO₂ and ZnO, 2.5 eV. Three changes of channel on silica were 0.95 eV off, against 0.57. Six conduction edges by internal photoemission were from 0.4 eV too low to 1.4 eV too high. These figures are from before hydrogen was tethered to the anions in the melt. The channel's gap, which the barrier for electrons subtracts, is unchecked, as are the density, the permittivity and the bonds.", "properties": {}}, "caveats": ["By our own rule, a cell is partly crystallised if its cations' strongest Bragg peak is over half a perfect crystal's. Glassy ones have 0.15 to 0.4 of it, and some lie between.", "The hybrid's gaps of these glasses can miss those of real films by about 2 eV either way. Silica's is 9.9 eV against a measured 8.9 (Afanas'ev and Stesmans, 2000)."], "quench_ps": 13.8, "partly_crystallised": false, "density_g_cm3": 2.665, "optical_permittivity_zz": 2.448, "gap_ev": {"r2scan": 5.248, "hse06": 6.391, "dielectric_dependent_pbe0": 8.959, "dielectric_dependent_pbe0_with_vibrations": 9.114}, "cations": {"Si": {"anions_around": 4.0, "median_bond_angstrom": 1.619}, "Zr": {"anions_around": 5.0, "median_bond_angstrom": 2.015}}, "largest_force_left_ev_angstrom": 0.02, "structure_from_learned_potential": {"lattice_angstrom": [[11.638, 0.0, 0.0], [0.0, 11.638, 0.0], [0.0, 0.0, 11.638]], "sites_fractional": [["O", 0.008, 0.4287, 0.5279], ["Si", 0.3045, 0.5891, 0.4054], ["Si", 0.1226, 0.9158, 0.9383], ["O", 0.5963, 0.0899, 0.2907], ["Si", 0.2885, 0.0784, 0.8307], ["Si", 0.0034, 0.6101, 0.218], ["O", 0.9303, 0.914, 0.2399], ["O", 0.969, 0.8287, 0.6328], ["O", 0.8919, 0.691, 0.2361], ["O", 0.7013, 0.1775, 0.4637], ["O", 0.5695, 0.4095, 0.2637], ["O", 0.6124, 0.5064, 0.5598], ["O", 0.8589, 0.1804, 0.2861], ["Zr", 0.8179, 0.1649, 0.7627], ["O", 0.1085, 0.323, 0.3499], ["Zr", 0.0317, 0.116, 0.3741], ["Si", 0.7954, 0.7553, 0.9377], ["Si", 0.2541, 0.6719, 0.176], ["Si", 0.6277, 0.7694, 0.3626], ["Si", 0.1857, 0.1799, 0.6132], ["O", 0.6556, 0.1267, 0.7855], ["O", 0.2747, 0.7169, 0.4442], ["O", 0.5239, 0.5881, 0.8325], ["O", 0.3223, 0.7917, 0.1857], ["O", 0.6007, 0.977, 0.4991], ["Si", 0.5453, 0.6567, 0.9537], ["Si", 0.3036, 0.7088, 0.942], ["O", 0.1989, 0.0289, 0.9243], ["O", 0.5832, 0.8779, 0.7017], ["Zr", 0.6475, 0.4857, 0.3912], ["O", 0.3999, 0.4903, 0.6746], ["O", 0.2692, 0.6223, 0.0472], ["O", 0.4696, 0.1416, 0.4775], ["O", 0.9202, 0.1982, 0.89], ["O", 0.1175, 0.6881, 0.2002], ["Si", 0.9163, 0.9362, 0.1022], ["O", 0.3297, 0.9219, 0.3645], ["Si", 0.5906, 0.0948, 0.4278], ["Si", 0.5393, 0.8727, 0.5714], ["O", 0.7598, 0.4593, 0.0696], ["O", 0.8773, 0.0149, 0.7186], ["O", 0.1223, 0.3007, 0.9554], ["O", 0.6554, 0.6383, 0.3258], ["Si", 0.8336, 0.1891, 0.1419], ["Si", 0.9662, 0.3125, 0.5902], ["O", 0.4371, 0.7478, 0.9645], ["O", 0.4184, 0.9989, 0.1691], ["O", 0.4779, 0.27, 0.0684], ["O", 0.0452, 0.9314, 0.0523], ["Si", 0.3968, 0.536, 0.8056], ["O", 0.9767, 0.7755, 0.418], ["O", 0.0217, 0.5313, 0.3301], ["O", 0.2173, 0.0889, 0.7109], ["O", 0.5462, 0.5576, 0.0506], ["O", 0.8277, 0.8146, 0.8155], ["Si", 0.4773, 0.4813, 0.5623], ["O", 0.1637, 0.8815, 0.5237], ["Si", 0.8041, 0.2455, 0.4017], ["Si", 0.8846, 0.8046, 0.3164], ["O", 0.3247, 0.2564, 0.3541], ["O", 0.43, 0.5612, 0.4565], ["O", 0.9303, 0.4189, 0.9249], ["Si", 0.2923, 0.8505, 0.4782], ["O", 0.248, 0.3244, 0.1572], ["O", 0.1497, 0.1359, 0.2526], ["O", 0.2978, 0.2568, 0.5838], ["O", 0.8542, 0.3062, 0.6682], ["O", 0.9768, 0.5307, 0.1091], ["O", 0.037, 0.8973, 0.8323], ["O", 0.937, 0.2705, 0.0969], ["Si", 0.0247, 0.8675, 0.5121], ["Zr", 0.6001, 0.4008, 0.1022], ["Si", 0.0879, 0.447, 0.4148], ["O", 0.5936, 0.0164, 0.9992], ["O", 0.3338, 0.1974, 0.8808], ["O", 0.783, 0.379, 0.3851], ["O", 0.1486, 0.1244, 0.4927], ["O", 0.9718, 0.985, 0.4607], ["O", 0.3058, 0.5797, 0.267], ["O", 0.4743, 0.3563, 0.5], ["O", 0.2105, 0.8094, 0.943], ["O", 0.7531, 0.833, 0.3511], ["O", 0.8551, 0.0604, 0.0936], ["Si", 0.213, 0.2596, 0.2712], ["Si", 0.387, 0.2512, 0.477], ["Si", 0.9266, 0.8891, 0.75], ["Zr", 0.5653, 0.9909, 0.8327], ["O", 0.3611, 0.4388, 0.8963], ["O", 0.7026, 0.2292, 0.1201], ["O", 0.3971, 0.8705, 0.5685], ["O", 0.0749, 0.2554, 0.655], ["O", 0.4002, 0.9996, 0.8123], ["O", 0.5851, 0.764, 0.496], ["Si", 0.8755, 0.5101, 0.0147], ["Si", 0.9855, 0.2963, 0.9653], ["O", 0.9246, 0.2276, 0.479], ["O", 0.8552, 0.6316, 0.9489], ["Si", 0.4023, 0.8879, 0.2486], ["O", 0.6572, 0.7403, 0.9452], ["Zr", 0.292, 0.3169, 0.9897], ["Zr", 0.5421, 0.1131, 0.126], ["O", 0.2108, 0.4984, 0.4545], ["O", 0.5268, 0.8288, 0.2848], ["O", 0.3025, 0.6393, 0.8209], ["O", 0.8364, 0.8423, 0.0391]]}, "structure_after_r2scan": {"lattice_angstrom": [[11.228, -0.01, 0.054], [-0.01, 11.933, 0.181], [0.054, 0.181, 11.838]], "sites_fractional": [["O", 0.0046, 0.4268, 0.5301], ["Si", 0.3115, 0.5921, 0.4075], ["Si", 0.1202, 0.9061, 0.9253], ["O", 0.5942, 0.088, 0.2847], ["Si", 0.2977, 0.0767, 0.8415], ["Si", 0.998, 0.6083, 0.2235], ["O", 0.9324, 0.8987, 0.2287], ["O", 0.9447, 0.8448, 0.6223], ["O", 0.8813, 0.685, 0.2397], ["O", 0.6995, 0.1771, 0.4537], ["O", 0.5707, 0.4126, 0.2655], ["O", 0.6258, 0.5107, 0.5607], ["O", 0.867, 0.183, 0.2855], ["Zr", 0.8121, 0.1696, 0.7642], ["O", 0.1113, 0.3323, 0.3548], ["Zr", 0.0466, 0.1246, 0.3815], ["Si", 0.7971, 0.7543, 0.9414], ["Si", 0.2533, 0.675, 0.1776], ["Si", 0.6193, 0.7684, 0.3643], ["Si", 0.1902, 0.1866, 0.6198], ["O", 0.6465, 0.1255, 0.7858], ["O", 0.2916, 0.7145, 0.4538], ["O", 0.5243, 0.5808, 0.8322], ["O", 0.3161, 0.7961, 0.1767], ["O", 0.5984, 0.9808, 0.4918], ["Si", 0.5424, 0.6451, 0.9511], ["Si", 0.295, 0.6959, 0.9413], ["O", 0.2009, 0.0156, 0.9227], ["O", 0.5885, 0.8836, 0.6949], ["Zr", 0.6476, 0.4872, 0.3914], ["O", 0.4014, 0.4932, 0.6734], ["O", 0.2627, 0.6201, 0.0544], ["O", 0.4638, 0.1473, 0.4665], ["O", 0.9079, 0.2141, 0.8907], ["O", 0.1135, 0.6885, 0.2086], ["Si", 0.9083, 0.9315, 0.0979], ["O", 0.3149, 0.9156, 0.3589], ["Si", 0.5876, 0.0955, 0.419], ["Si", 0.5396, 0.8785, 0.5683], ["O", 0.7627, 0.4611, 0.0672], ["O", 0.8723, 0.0209, 0.73], ["O", 0.1285, 0.2884, 0.9505], ["O", 0.6468, 0.6403, 0.3316], ["Si", 0.8388, 0.1849, 0.1442], ["Si", 0.9607, 0.3106, 0.5876], ["O", 0.4326, 0.7355, 0.9575], ["O", 0.4134, 0.9983, 0.168], ["O", 0.4769, 0.2694, 0.077], ["O", 0.0329, 0.9211, 0.032], ["Si", 0.3948, 0.5271, 0.8051], ["O", 0.9672, 0.7756, 0.4173], ["O", 0.0119, 0.5314, 0.3361], ["O", 0.2314, 0.1116, 0.725], ["O", 0.5388, 0.5478, 0.0484], ["O", 0.8281, 0.8186, 0.8213], ["Si", 0.4878, 0.4795, 0.5673], ["O", 0.1565, 0.8694, 0.5245], ["Si", 0.8067, 0.2466, 0.3958], ["Si", 0.8794, 0.7993, 0.3107], ["O", 0.3379, 0.2932, 0.3547], ["O", 0.4385, 0.5477, 0.4537], ["O", 0.9455, 0.4267, 0.933], ["Si", 0.29, 0.8473, 0.4775], ["O", 0.2462, 0.3421, 0.156], ["O", 0.172, 0.1537, 0.2656], ["O", 0.2976, 0.2689, 0.578], ["O", 0.8415, 0.3042, 0.6608], ["O", 0.9809, 0.5303, 0.1178], ["O", 0.0467, 0.8955, 0.8105], ["O", 0.9439, 0.2656, 0.0955], ["Si", 0.014, 0.8689, 0.5039], ["Zr", 0.601, 0.3979, 0.1076], ["Si", 0.0857, 0.451, 0.4182], ["O", 0.5966, 0.0167, 0.9972], ["O", 0.3509, 0.1772, 0.9111], ["O", 0.7857, 0.3775, 0.3806], ["O", 0.154, 0.1204, 0.5089], ["O", 0.9766, 0.9855, 0.4405], ["O", 0.314, 0.5918, 0.2714], ["O", 0.4939, 0.3545, 0.5129], ["O", 0.2019, 0.7962, 0.9352], ["O", 0.7457, 0.8336, 0.3448], ["O", 0.8562, 0.0583, 0.0997], ["Si", 0.2225, 0.2813, 0.2747], ["Si", 0.3949, 0.2636, 0.4763], ["Si", 0.9219, 0.8943, 0.7455], ["Zr", 0.5742, 0.9813, 0.8336], ["O", 0.3648, 0.4219, 0.8876], ["O", 0.7045, 0.2275, 0.1214], ["O", 0.3928, 0.8799, 0.5659], ["O", 0.0698, 0.254, 0.6563], ["O", 0.4054, 0.9935, 0.812], ["O", 0.5801, 0.7695, 0.497], ["Si", 0.8845, 0.5141, 0.0182], ["Si", 0.9872, 0.2986, 0.9652], ["O", 0.9268, 0.2281, 0.4785], ["O", 0.8688, 0.638, 0.9565], ["Si", 0.3929, 0.8874, 0.2454], ["O", 0.6564, 0.7279, 0.9426], ["Zr", 0.2997, 0.3088, 0.9953], ["Zr", 0.5412, 0.1093, 0.1214], ["O", 0.2093, 0.5069, 0.4552], ["O", 0.5168, 0.8262, 0.2861], ["O", 0.2926, 0.6214, 0.8284], ["O", 0.8181, 0.8443, 0.04]]}, "run_times": ["r²SCAN and HSE06 on the channel in our DFT code, 2 runs (3 to 12 atoms): 8 to 30 s each on 16 vCPUs (AMD EPYC, Intel Xeon).", "melt, quench and vibrations of the glass with PET-MAD, 6 runs (105 atoms): 2,096 to 2,919 s each on 4 vCPUs (AMD EPYC).", "r²SCAN relaxation of the glass in our DFT code, 6 runs (105 atoms): 147 to 298 s each on 16 vCPUs (AMD EPYC, Intel Xeon).", "levels of the glass in our DFT code, once with HSE06 and twice with dielectric-dependent PBE0, 6 runs (105 atoms): 172 to 448 s each on 16 vCPUs (AMD EPYC, Intel Xeon).", "melt and quench of the film with PET-MAD, 16 runs (132 atoms): 1,744 to 2,681 s each on 4 vCPUs (AMD EPYC).", "relaxation of the sheet on the film with PET-MAD and D3, 16 runs (168 atoms): 246 to 754 s each on 4 vCPUs (AMD EPYC, Intel Xeon).", "r²SCAN+rVV10 relaxation of the stack in our DFT code, 16 runs (168 atoms): 66 to 124 s each on 16 vCPUs (AMD EPYC, Intel Xeon)."]}